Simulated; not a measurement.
{"formula": "MgNi2P", "space_group": "Pnma", "property": "plasma frequency and Fermi velocity", "method": {"name": "r²SCAN", "program": "The DFT code and BoltzTraP2 26.3.1", "known_error": "In our tests on 28 metals, its plasma frequencies missed the measured ones by 13% in the median and were mostly too high, most of all in the magnets Fe and FeSn, at 1.7 and 2.6 times the measured."}, "notes": ["BoltzTraP2 interpolated the bands from 8775 irreducible k-points. The sums over the Fermi surface are at 300 K, without spin–orbit coupling. The plasma frequency is Drude's, unscreened. All electrons are taken to have one mean free path λ, which isn't calculated. Correlations that make electrons heavier are left out."], "structure": {"cell": {"a": 6.405, "b": 6.294, "c": 4.98}, "sites": [["Mg", "4c", 0.0184, 0.25, 0.1268], ["Ni", "8d", 0.1742, 0.0535, 0.5995], ["P", "4c", 0.3738, 0.25, 0.8767]], "relaxed_in": "r²SCAN", "starting_structure": "a calculated one from the Materials Project"}, "values": {"plasma_frequency_eV": 2.53, "rms_fermi_velocity_1e5_m_per_s": 2.98, "resistivity_times_mean_free_path_1e-16_ohm_m2": 25.0, "lowest_plasma_frequency_eV": 1.78, "highest_plasma_frequency_eV": 2.97, "resistivity_times_mean_free_path_along_best_axis_1e-16_ohm_m2": 20.0, "resistivity_times_mean_free_path_along_worst_axis_1e-16_ohm_m2": 40.1}, "ground_state": {"method": "r²SCAN", "program": "dft", "energy_above_hull_meV_per_atom": 0, "magnetic_order": "none"}, "notes_on_the_results": {"notes": ["The plasma frequency is 2.97 eV along c, 2.67 along b and 1.78 along a, with a root mean square of 2.53. On their own k-mesh, these sums have 0.35 states per eV and atom at the Fermi level.", "The resistivity times λ is 20.0 × 10⁻¹⁶ Ω m² along c, 22.2 along b and 40.1 along a, with a harmonic mean of 25.0."]}, "run_times": {"this_property": ["r²SCAN single point with band energies, 24 runs (16 atoms, 240 k-points): from 10 s (bands at 75 k-points) to 38 s (bands at 877 k-points) on 16 vCPUs (AMD EPYC), summing to 11 min.", "BoltzTraP2, band interpolation and Boltzmann transport, 4 runs (16 atoms, 7 bands): from 3 s (75 irreducible k-points) to 10 s (1,200 irreducible k-points) on 4 vCPUs (AMD EPYC), summing to 22 s.", "BoltzTraP2, band interpolation and Boltzmann transport, 2 runs (16 atoms, 7 bands): 31 s (3,234 irreducible k-points) and 3.7 min (8,775 irreducible k-points) on 32 vCPUs (AMD EPYC).", "Together these used 5.3 vCPU-hours."]}}